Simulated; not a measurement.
{"formula": "C12H36AgBiI12N4", "space_group": "P-1", "property": "surface energy and band edges", "of": {"face": "(-1 1 1)", "termination": "H (out of C2NH), with half a plane of C2H6I2 at 0.81 Å, H at 1.07 Å, H at 1.21 Å, HI at 1.51 Å, C2N (out of C2NH) at 1.68 Å and C at 2.02 Å beneath it as cut"}, "method": {"name": "r²SCAN+rVV10 on a slab, with HSE06 for the band edges that are marked so", "program": "dft", "known_error": "In our tests on ten faces, ionisation energies were on average 0.4 eV off in HSE06 and 0.8 in r²SCAN, and up to 1.1 and 1.7 too low (MgO), and seven faces' affinities 0.3 and 0.4 eV off on average, and up to 0.9 and 1.2; the surface energy is untested."}, "notes": ["The band edges are the crystal's own, and leave out the face's states in the gap.", "Layers, chains or molecules can stay where the learned potential left them, with forces under the limit, so the outer atoms' moves are unsure.", "The cut isn't flat, but goes round some atoms.", "The cut breaks 1.2 Ag–I (3.39 Å) bonds per nm², for the two new faces together.", "The slab is bare and stoichiometric. A learned potential (PET-OMat) chose its cut and starting positions, from which r²SCAN+rVV10 relaxed it, with its middle held. A reconstruction may have been missed.", "The remaining notes are on the crystal's structure and ground state.", "r²SCAN+rVV10 puts Cu's and Ag's filled d levels too high, so such a compound's gap is typically 0.6 to 1.1 eV too narrow, and can close.", "With spin–orbit coupling a gap in r²SCAN+rVV10 is usually too narrow, so it needn't be nearer the real one than the gap without."], "caution": "The crystal's structure or ground state is in some doubt; see the notes after the results.", "structure": {"cell": {"a": 8.63, "b": 9.34, "c": 12.122, "alpha": 90.06, "beta": 95.14, "gamma": 90.77}, "sites": [["Ag", "1a", 0, 0, 0], ["Bi", "1e", 0.5, 0.5, 0], ["C", "2i", 0.0341, 0.5883, 0.3389], ["C", "2i", 0.0861, 0.4767, 0.259], ["C", "2i", 0.1762, 0.6601, 0.3985], ["C", "2i", 0.3209, 0.1666, 0.6331], ["C", "2i", 0.4142, 0.9967, 0.7812], ["C", "2i", 0.4533, 0.0716, 0.676], ["N", "2i", 0.0515, 0.5968, 0.8006], ["N", "2i", 0.4536, 0.0954, 0.1763], ["H", "2i", 0.0179, 0.6829, 0.8452], ["H", "2i", 0.0368, 0.4641, 0.6019], ["H", "2i", 0.038, 0.3317, 0.7063], ["H", "2i", 0.1117, 0.5275, 0.8545], ["H", "2i", 0.1269, 0.6344, 0.746], ["H", "2i", 0.1536, 0.5242, 0.1961], ["H", "2i", 0.1549, 0.3938, 0.3026], ["H", "2i", 0.2353, 0.7311, 0.3443], ["H", "2i", 0.2137, 0.1077, 0.6086], ["H", "2i", 0.2583, 0.5846, 0.4383], ["H", "2i", 0.2998, 0.2517, 0.6912], ["H", "2i", 0.3115, 0.9273, 0.7677], ["H", "2i", 0.3473, 0.0431, 0.1744], ["H", "2i", 0.3946, 0.0732, 0.8464], ["H", "2i", 0.4481, 0.186, 0.2244], ["H", "2i", 0.4406, 0.864, 0.3057], ["H", "2i", 0.4699, 0.1314, 0.098], ["H", "2i", 0.4767, -0.0079, 0.6135], ["I", "2i", 0.0502, 0.0234, 0.2235], ["I", "2i", 0.1124, 0.7958, 0.5318], ["I", "2i", 0.2029, 0.3081, 0.9766], ["I", "2i", 0.3006, 0.7687, 0.0286], ["I", "2i", 0.3808, 0.2762, 0.4855], ["I", "2i", 0.4591, 0.5419, 0.7471]], "relaxed_in": "r²SCAN+rVV10", "starting_structure": "a measured one from the Crystallography Open Database", "slab": {"atoms": 198, "thickness_A": 17.4, "surface_cell": {"a": 12.63, "b": 14.24, "gamma": 69.2}}}, "values": {"surface_energy_J_per_m2": 0.2, "ionisation_energy_eV": 5.32, "electron_affinity_eV": 2.87, "ionisation_energy_hse06_eV": 5.64, "electron_affinity_hse06_eV": 2.72, "gap_at_face_eV": 2.32, "filled_surface_states_above_valence_top_eV": 0.13, "tensile_surface_stress_averaged_over_directions_N_per_m": 0.0, "outer_atoms_move_out_from_slab_middle_A": {"H": -0.04}}, "ground_state": {"method": "r²SCAN+rVV10", "program": "dft", "energy_above_hull_meV_per_atom": 63, "magnetic_order": "none"}, "notes_on_the_results": {"notes": ["The values leave out spin–orbit coupling, which takes the crystal's gap from 2.45 to 1.60 eV, and can move both band edges.", "The remaining notes are on the crystal's structure and ground state.", "The ground state's band edges weren't searched for again with spin–orbit coupling, so its gap with that may be too wide."]}, "run_times": {"this_property": ["The learned potential PET-OMat, first guess at the structure, which DFT may not use (66 atoms): 28 s on 4 vCPUs (Intel Xeon).", "The learned potential PET-OMat, screening and relaxations of candidate slabs, 10 runs: from 7 s (at most 128 atoms) to 26 min (at most 200 atoms, 13 faces) on 16 vCPUs, summing to 52 min.", "r²SCAN+rVV10 relaxation in a fixed cell, 4 runs (4 k-points, cell with vacuum): from 42 s (66 atoms, 6 steps) to 5.6 min (198 atoms, 8 steps) on 16 vCPUs (Intel Xeon), summing to 13 min.", "r²SCAN+rVV10 single point, 23 runs: from 13 s (66 atoms, 20 k-points) to 12 min (198 atoms, 30 k-points, cell with vacuum) on 16 vCPUs, summing to 60 min.", "r²SCAN+rVV10 single point with band energies, 4 runs: from 15 s (66 atoms, 8 k-points, bands at 1 k-point) to 4.7 min (198 atoms, 4 k-points, bands at 14 k-points, cell with vacuum) on 16 vCPUs (Intel Xeon), summing to 7.0 min.", "HSE06 single point with band energies (66 atoms, 6 k-points, bands at 5 k-points): 62 s on 32 vCPUs (Intel Xeon).", "HSE06 single point, 2 runs (cell with vacuum): 67 s (132 atoms, 1 k-point) and 97 s (66 atoms, 4 k-points) on 16 vCPUs.", "Together these used 37 vCPU-hours.", "These runs were for 7 cuts of its faces together."]}}